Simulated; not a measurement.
{"formula": "LiHgInF6", "space_group": "P4_2nm", "property": "effective masses", "method": {"name": "r²SCAN without spin–orbit coupling or phonons, as the bare bands' conductivity masses, averaged over each edge's carriers at 300 K", "program": "The DFT code and BoltzTraP2 26.3.1", "known_error": "In our tests against HSE06 with spin–orbit coupling, r²SCAN's mean masses were 8% off for the electrons of 12 semiconductors and 13% off for the holes of nine, which were mostly too light."}, "notes": ["A carrier's mass is the harmonic mean over directions.", "The distance to the next band is the least at one k-point, among the states within 0.1 eV of the edge.", "Spin–orbit coupling on its heavy atoms can change the masses markedly.", "Values are capped at 50 mₑ. A heavier mass is only rough, and the interpolation's noise can make it far too light.", "The remaining notes are on the crystal's structure and ground state.", "The gap of a halide in r²SCAN is typically 25 to 35% too narrow, by our tests.", "With spin–orbit coupling a gap in r²SCAN is usually too narrow, so it needn't be nearer the real one than the gap without."], "structure": {"cell": {"a": 4.957, "c": 10.029}, "sites": [["Li", "2a", 0, 0, 0], ["Hg", "2a", 0, 0, 0.3302], ["In", "2a", 0, 0, 0.6624], ["F", "4c", 0.1798, 0.1798, 0.8291], ["F", "4c", 0.2037, 0.2037, 0.149], ["F", "4c", 0.2066, 0.2066, 0.5128]], "relaxed_in": "r²SCAN", "starting_structure": "a calculated one from the Alexandria database"}, "values": {"electron_mass_mₑ": 0.56, "electron_masses_by_direction_mₑ": {"in the ab plane": 0.56, "along c": 0.54}, "electron_density_of_states_mass_mₑ": 0.55, "effective_density_of_conduction_states_at_300_K_per_cm3": 1e+19, "conduction_bottom_at": "Γ", "distance_to_the_next_conduction_band_eV": 1.24, "hole_mass_mₑ": 2.4, "hole_masses_by_direction_mₑ": {"in the ab plane": 1.6, "along c": "over 50"}, "hole_density_of_states_mass_mₑ": 17, "effective_density_of_valence_states_at_300_K_per_cm3": 1.8e+21, "valence_top_at": "R", "distance_to_the_next_valence_band_eV": 0.0}, "ground_state": {"method": "r²SCAN", "program": "dft", "energy_above_hull_meV_per_atom": 40, "magnetic_order": "none"}, "notes_on_the_results": {"notes": ["Holes, whose edge lies at R: 1.61 mₑ in the ab plane and 420 along c, with a harmonic mean of 2.41. Their density-of-states mass, with all bands and valleys, is 17.3 mₑ. Two bands meet at the edge, to within 5 meV."]}, "run_times": {"this_property": ["r²SCAN single point with band energies, 2 runs (18 atoms, 75 k-points): 18 s (bands at 1 k-point) and 34 s (bands at 30 k-points) on 4 vCPUs (Intel Xeon).", "r²SCAN single point with band energies, 5 runs (18 atoms, 75 k-points): from 16 s (bands at 320 k-points) to 46 s (bands at 257 k-points) on 16 vCPUs, summing to 2.8 min.", "BoltzTraP2, band interpolation and Boltzmann transport (18 atoms, 5 bands, 632 irreducible k-points): 16 s on 4 vCPUs (AMD EPYC).", "Together these used 49 vCPU-minutes."]}}